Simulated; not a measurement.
{"material": "amorphous SiO₂/largely crystalline HfO₂ with an oxide layer of Sc, at 10.9×10¹⁴ cations/cm²", "family": "thinner and thicker dipole layers between amorphous silica and largely crystalline hafnia", "design": {"dopant": "Sc", "codopant": null, "share": 50, "cations": 12}, "added_cations_1e14_per_cm2": {"Sc": 10.88}, "method": "Learned potentials made this structure. NEP89 quenched the two films, and PET-MAD relaxed them, and then, with every mass set to 25 u, melted the middle of the stack at 5000 K, held it at 3200 K for 4.5 ps, cooled it to 1400 K in 9 ps and then to 100 K, and relaxed it. r²SCAN at 500 eV (PAW, Γ point, dipole correction) then relaxed it for up to 12 steps, towards 0.12 eV/Å. Atoms tagged 0 stayed where the potentials put them, and those tagged 2 moved as one body. The undoped stacks' and crystalline oxides' values were calculated beforehand in the DFT code, with the same PAW files. A threshold shift is the vacuum step of a blank, which is the same stack with a layer of HfO₂, less this stack's. The blank's layer has as many cations as this one. What HSE06 adds to the blank is taken from a blank with eight. No cell was tested for whether bonds still join the silica to the hafnia.", "check_against_measurements": "At this dose the method failed its check. With La, Al and Y, mean shifts from the blank were 0.37 V off, where predicting no shift gives 0.29, though the three came out in the measured order. From the stack with no layer, which wasn't the check's zero, they were 0.20 V off. The measured values were interpolated or scaled from other doses, and the other elements and quantities are unchecked at this one. Measured with Sc alone, in other stacks: −0.05 V for a whole film of its oxide, with fixed charge taken out (Adachi et al., ECS Transactions 11(4), 157, 2007).", "limits": "There is no silicon channel, gate metal or fixed charge, and the layer was put at the interface by hand. The potentials have no explicit long-range electrostatics. PET-MAD's energies favour large dipoles more than r²SCAN's do, so it probably exaggerates differences between layers. The slab's free faces can set its gap. The melt's height is fixed by an assumed volume for each oxide, which the added thickness mostly repeats.", "note": "This is one small glass. Its step scatters from glass to glass by 0.6 to 1.2 V, depending on the layer, so only the mean of many is a prediction. A state's shares are as the DFT code divides it among the atoms, and another division would give other shares.", "zero_of_the_shifts": "The blank only adds HfO₂ to HfO₂, which should shift nothing, yet its vacuum step lies 0.41 ± 0.05 V from that of the stack with no layer, for an unknown cause. So the zero of these shifts is unsure by about that much, and those from the blank were mostly more negative than the measured ones. This layer's mean shift is negative from the blank and positive from the stack with no layer, so the calculation doesn't show which way it moves a threshold.", "threshold_shift_of_all_cells_V": {"mean": -0.152, "standard_error": 0.078, "cells": 127, "mean_from_the_stack_with_no_layer": 0.263}, "r2SCAN": {"vacuum_step_hafnia_less_silica_eV": -0.798, "slab_gap_eV": 3.978, "highest_filled_state_shares": {"Si": 0.0, "O": 0.95, "Hf": 0.04, "Sc": 0.0}, "lowest_empty_state_shares": {"Si": 0.01, "O": 0.25, "Hf": 0.07, "Sc": 0.67}, "threshold_shift_V": -1.045, "largest_force_left_eV_per_angstrom": 0.075, "dopants": {"Sc": {"effective_coordination_number": 4.92, "oxygen_bond_angstrom": 2.078, "share_of_its_oxygens_on_Si": 0.49, "share_of_its_oxygens_on_Hf": 0.56}}, "Si_O_Si_bridges": 38, "oxygens_on_one_Si": 20, "O_O_bonds": 0}, "structure_from_the_learned_potentials": {"cell_angstrom": [10.5, 10.5, 30.0], "elements": "Si O O O O Si O Si O O O O O O O O Si O O O O Si Si O Si Si Si Si O O O O O O O O O Si O O O Si Si O O O Si O Si Si Si Si O O Si O O O O O O O Si Si O O Si Si O Si O O Hf O O O Hf O O Hf O Hf Hf Hf O O O Hf Hf Hf O O O O O O O O O O O Hf O Hf Hf O O O Hf Hf O Hf O Hf O O O O O Hf Hf O O O O O Hf O O O O Hf Hf O Hf O O O O O O O Hf Hf O O Sc O Sc O Sc O O O Sc Sc Sc O Sc Sc Sc O O Sc O Sc O O O O O Sc O O", "tags": "111110011001101000000000011101110111111111001001100110110110101100000001212111111121211212121212122122221121111111212222212221112212211122221222111111111111111111111111111111", "positions_angstrom": [[1.457, 9.565, 11.451], [5.87, 4.203, 11.503], [7.965, 9.6, 13.024], [1.808, 8.064, 11.034], [4.19, 0.074, 10.57], [8.188, 0.898, 6.933], [1.486, 5.811, 5.284], [4.137, 0.226, 12.194], [10.365, 6.724, 11.984], [5.612, 6.841, 7.281], [10.018, 4.666, 8.544], [8.012, 3.153, 10.034], [9.828, 4.836, 13.551], [2.063, 1.444, 7.904], [8.724, 9.033, 10.512], [3.98, 1.221, 5.956], [5.26, 0.381, 6.526], [0.76, 6.857, 7.6], [5.217, 0.581, 8.127], [10.128, 4.132, 6.037], [8.543, 2.496, 7.26], [6.962, 6.324, 8.079], [1.515, 7.2, 6.194], [6.756, 0.891, 6.121], [4.861, 9.972, 9.235], [1.37, 6.544, 11.365], [9.295, 2.258, 10.518], [6.837, 2.805, 15.992], [9.312, 0.175, 5.959], [10.406, 2.371, 16.712], [8.312, 5.3, 11.307], [2.566, 10.083, 12.549], [3.102, 7.544, 6.407], [0.035, 9.817, 12.174], [3.152, 9.798, 17.301], [5.279, 9.931, 13.013], [6.269, 9.406, 9.847], [10.347, 3.289, 13.183], [1.567, 10.478, 10.134], [10.289, 1.686, 9.342], [6.577, 5.409, 9.353], [4.107, 6.491, 15.275], [1.259, 4.335, 5.998], [4.125, 8.691, 8.542], [1.458, 5.725, 9.949], [7.865, 5.227, 7.214], [2.407, 1.551, 6.274], [8.0, 6.727, 13.44], [9.068, 5.933, 12.542], [0.943, 5.465, 8.421], [9.067, 4.085, 7.293], [7.737, 9.153, 9.232], [7.344, 4.263, 15.432], [0.387, 9.993, 7.823], [8.946, 9.996, 11.822], [7.828, 2.722, 17.282], [1.448, 0.438, 5.578], [8.669, 1.006, 11.32], [3.83, 1.71, 12.709], [7.754, 7.709, 8.512], [10.238, 3.099, 11.571], [8.077, 10.421, 8.278], [7.134, 4.462, 10.56], [1.027, 3.481, 17.096], [0.643, 8.482, 5.641], [5.111, 9.277, 6.202], [0.287, 9.986, 6.2], [4.492, 8.036, 7.085], [2.027, 2.975, 5.54], [0.948, 0.635, 8.825], [1.867, 4.512, 7.501], [5.13, 6.361, 16.577], [8.484, 9.737, 23.177], [3.544, 4.341, 19.084], [4.603, 9.73, 24.663], [6.367, 0.899, 19.067], [2.336, 9.784, 19.201], [8.313, 6.418, 16.798], [5.265, 2.84, 16.423], [2.306, 2.695, 19.506], [8.602, 9.758, 16.089], [4.787, 7.941, 20.599], [0.649, 0.976, 24.274], [1.865, 9.273, 15.79], [7.368, 0.988, 22.894], [8.652, 6.23, 20.969], [0.796, 9.045, 17.503], [5.9, 0.983, 24.288], [7.451, 6.308, 19.187], [3.241, 6.222, 23.183], [3.467, 9.791, 20.973], [1.794, 9.724, 24.702], [6.101, 6.336, 20.672], [4.603, 6.225, 24.665], [3.638, 6.251, 21.121], [1.795, 6.221, 24.702], [0.415, 4.752, 16.246], [7.048, 6.237, 24.716], [1.798, 2.722, 24.701], [0.823, 2.797, 20.907], [4.653, 4.481, 22.7], [0.651, 7.974, 24.279], [4.649, 0.978, 22.702], [0.65, 4.474, 24.278], [10.202, 0.95, 20.558], [1.194, 1.016, 19.131], [4.606, 2.733, 24.657], [6.016, 2.862, 20.645], [7.513, 9.77, 19.452], [10.111, 7.819, 20.628], [8.874, 0.831, 19.094], [4.999, 1.035, 20.606], [0.768, 3.899, 18.661], [10.151, 4.474, 20.505], [9.896, 0.988, 22.69], [3.55, 2.698, 21.097], [9.9, 7.982, 22.695], [4.653, 7.973, 22.705], [9.853, 9.737, 24.648], [5.9, 4.484, 24.29], [8.486, 6.237, 23.183], [6.03, 9.665, 20.841], [7.371, 7.985, 22.897], [7.049, 2.735, 24.71], [7.046, 9.735, 24.707], [8.747, 9.692, 21.071], [4.883, 4.623, 20.578], [8.92, 8.023, 18.921], [2.122, 0.974, 22.886], [9.854, 6.232, 24.656], [8.808, 2.716, 20.964], [8.484, 2.738, 23.179], [3.239, 9.724, 23.184], [0.668, 6.197, 20.386], [9.485, 1.05, 15.566], [8.729, 4.622, 18.941], [9.898, 4.485, 22.694], [2.126, 7.972, 22.893], [7.371, 4.49, 22.899], [2.122, 4.473, 22.888], [0.752, 9.456, 20.461], [9.856, 2.733, 24.65], [5.902, 7.981, 24.292], [3.239, 2.725, 23.179], [9.496, 2.166, 13.922], [3.511, 7.99, 15.402], [4.81, 8.479, 17.247], [5.268, 7.136, 11.577], [1.218, 5.714, 14.611], [7.3, 1.534, 15.108], [4.524, 5.526, 12.137], [1.353, 3.299, 13.773], [6.344, 8.148, 14.878], [2.983, 5.373, 15.581], [6.984, 6.305, 15.186], [6.719, 10.073, 14.937], [7.566, 2.564, 19.334], [2.312, 5.895, 12.526], [2.196, 1.426, 13.795], [9.628, 8.163, 16.816], [4.104, 1.068, 16.851], [3.695, 1.111, 19.006], [5.051, 5.998, 14.051], [4.411, 4.499, 17.351], [0.612, 0.135, 14.911], [6.367, 8.181, 12.751], [6.053, 4.814, 18.644], [0.651, 7.543, 15.297], [2.557, 2.938, 17.126], [3.657, 8.105, 18.958], [3.101, 0.574, 15.237], [8.916, 4.462, 16.909], [5.589, 10.229, 16.574], [6.327, 8.109, 18.714]]}, "structure_after_r2SCAN": {"cell_angstrom": [10.5, 10.5, 30.0], "elements": "Si O O O O Si O Si O O O O O O O O Si O O O O Si Si O Si Si Si Si O O O O O O O O O Si O O O Si Si O O O Si O Si Si Si Si O O Si O O O O O O O Si Si O O Si Si O Si O O Hf O O O Hf O O Hf O Hf Hf Hf O O O Hf Hf Hf O O O O O O O O O O O Hf O Hf Hf O O O Hf Hf O Hf O Hf O O O O O Hf Hf O O O O O Hf O O O O Hf Hf O Hf O O O O O O O Hf Hf O O Sc O Sc O Sc O O O Sc Sc Sc O Sc Sc Sc O O Sc O Sc O O O O O Sc O O", "tags": "111110011001101000000000011101110111111111001001100110110110101100000001212111111121211212121212122122221121111111212222212221112212211122221222111111111111111111111111111111", "positions_angstrom": [[1.465, 9.575, 11.446], [5.965, 4.161, 11.496], [7.964, 9.502, 12.929], [1.86, 8.114, 10.929], [4.142, 0.046, 10.54], [8.188, 0.898, 6.933], [1.486, 5.811, 5.284], [4.138, 0.18, 12.166], [10.471, 6.711, 11.9], [5.612, 6.841, 7.281], [10.018, 4.666, 8.544], [8.043, 3.116, 10.01], [9.904, 4.846, 13.486], [2.063, 1.444, 7.904], [8.783, 9.037, 10.445], [3.98, 1.221, 5.956], [5.26, 0.381, 6.526], [0.76, 6.857, 7.6], [5.217, 0.581, 8.127], [10.128, 4.132, 6.037], [8.543, 2.496, 7.26], [6.962, 6.324, 8.079], [1.515, 7.2, 6.194], [6.756, 0.891, 6.121], [4.861, 9.972, 9.235], [1.466, 6.593, 11.271], [9.326, 2.236, 10.502], [7.16, 2.74, 15.696], [9.312, 0.175, 5.959], [10.777, 2.527, 16.593], [8.401, 5.289, 11.232], [2.563, 10.065, 12.558], [3.102, 7.544, 6.407], [0.046, 9.739, 12.188], [3.511, 9.754, 17.042], [5.254, 9.812, 12.924], [6.28, 9.429, 9.839], [10.511, 3.342, 13.1], [1.542, 10.541, 10.168], [10.275, 1.682, 9.291], [6.601, 5.382, 9.34], [4.364, 6.468, 15.044], [1.259, 4.335, 5.998], [4.125, 8.691, 8.542], [1.536, 5.72, 9.903], [7.865, 5.227, 7.214], [2.407, 1.551, 6.274], [8.117, 6.77, 13.332], [9.164, 5.939, 12.456], [0.943, 5.465, 8.421], [9.067, 4.085, 7.293], [7.738, 9.154, 9.221], [7.595, 4.236, 15.214], [0.387, 9.993, 7.823], [8.978, 9.952, 11.78], [8.26, 2.572, 16.91], [1.448, 0.438, 5.578], [8.739, 0.991, 11.344], [3.849, 1.69, 12.607], [7.754, 7.709, 8.512], [10.29, 3.097, 11.512], [8.077, 10.421, 8.278], [7.202, 4.442, 10.532], [1.452, 3.593, 16.915], [0.643, 8.482, 5.641], [5.111, 9.277, 6.202], [0.287, 9.986, 6.2], [4.492, 8.036, 7.085], [2.027, 2.975, 5.54], [0.948, 0.635, 8.825], [1.867, 4.512, 7.501], [5.38, 6.248, 16.334], [8.948, 9.678, 22.885], [4.013, 4.26, 18.844], [5.067, 9.671, 24.371], [6.838, 0.877, 18.81], [2.776, 9.72, 18.956], [8.662, 6.354, 16.588], [5.621, 2.751, 16.186], [2.744, 2.639, 19.275], [8.893, 9.736, 16.019], [5.236, 7.884, 20.296], [1.113, 0.917, 23.982], [2.169, 9.271, 15.588], [7.833, 0.929, 22.602], [9.109, 6.154, 20.664], [1.17, 8.949, 17.317], [6.365, 0.924, 23.995], [7.913, 6.25, 18.88], [3.705, 6.162, 22.891], [3.926, 9.737, 20.698], [2.258, 9.664, 24.409], [6.56, 6.283, 20.352], [5.067, 6.166, 24.372], [4.105, 6.194, 20.825], [2.26, 6.162, 24.41], [0.794, 4.86, 16.098], [7.513, 6.178, 24.423], [2.262, 2.663, 24.408], [1.259, 2.736, 20.647], [5.117, 4.422, 22.407], [1.116, 7.915, 23.986], [5.114, 0.919, 22.41], [1.114, 4.415, 23.985], [10.625, 0.894, 20.249], [1.636, 0.97, 18.853], [5.07, 2.674, 24.364], [6.478, 2.817, 20.376], [7.949, 9.717, 19.126], [10.557, 7.773, 20.347], [9.349, 0.767, 18.722], [5.457, 0.979, 20.321], [1.304, 3.981, 18.486], [10.608, 4.442, 20.23], [10.36, 0.929, 22.398], [4.011, 2.62, 20.825], [10.365, 7.923, 22.402], [5.118, 7.914, 22.413], [10.318, 9.678, 24.356], [6.364, 4.424, 23.997], [8.951, 6.178, 22.891], [6.484, 9.601, 20.522], [7.836, 7.926, 22.605], [7.513, 2.676, 24.417], [7.51, 9.676, 24.414], [9.185, 9.665, 20.754], [5.357, 4.576, 20.305], [9.35, 7.944, 18.653], [2.587, 0.914, 22.594], [10.319, 6.172, 24.364], [9.252, 2.642, 20.654], [8.949, 2.679, 22.886], [3.703, 9.665, 22.892], [1.123, 6.165, 20.155], [9.723, 1.105, 15.651], [9.189, 4.529, 18.623], [10.362, 4.426, 22.401], [2.591, 7.913, 22.601], [7.835, 4.431, 22.606], [2.587, 4.414, 22.596], [1.194, 9.407, 20.203], [10.321, 2.674, 24.358], [6.366, 7.922, 24.0], [3.703, 2.666, 22.887], [9.869, 2.164, 13.951], [3.767, 7.947, 15.197], [5.224, 8.476, 16.921], [5.369, 7.114, 11.354], [1.484, 5.722, 14.368], [7.603, 1.475, 14.808], [4.612, 5.525, 11.956], [1.552, 3.48, 13.57], [6.525, 8.132, 14.997], [3.277, 5.308, 15.196], [7.248, 6.284, 15.105], [7.135, 9.998, 14.844], [7.994, 2.547, 19.05], [2.467, 5.971, 12.386], [2.264, 1.504, 13.774], [10.009, 8.096, 16.594], [4.401, 1.049, 16.61], [4.136, 1.068, 18.737], [5.328, 6.188, 13.765], [4.827, 4.407, 17.108], [0.831, 0.188, 14.943], [6.285, 8.072, 12.736], [6.532, 4.714, 18.331], [0.917, 7.575, 15.049], [2.951, 2.975, 16.844], [4.093, 8.066, 18.677], [3.336, 0.558, 15.032], [9.302, 4.386, 16.603], [5.928, 10.282, 16.408], [6.768, 8.046, 18.386]]}, "run_times": ["melt and quench of 2 cells with the learned potential PET-MAD, 64 runs (174 atoms): 2,165 to 7,647 s each on 4 vCPUs (AMD EPYC, Intel Xeon).", "r²SCAN relaxation, 128 runs (174 atoms): 92 to 1,336 s each on 16 vCPUs (AMD EPYC, Intel Xeon).", "HSE06 single point, 4 runs (174 atoms): 486 to 856 s each on 16 vCPUs (AMD EPYC, Intel Xeon)."]}